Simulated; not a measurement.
{"formula": "LaNi2GeN", "space_group": "Cmcm", "property": "electric field gradients and quadrupole couplings", "method": {"name": "r²SCAN", "program": "our DFT code", "known_error": "In our tests on 74 crystals, 83 quadrupole couplings of various elements lay typically 10% from the measured ones, and within 25% four times in five, though small ones can be far off."}, "notes": ["The gradients are for atoms at rest. Vzz is the tensor's principal value of largest size. A coupling is the size of eQVzz/h, for the isotope's tabulated quadrupole moment Q (Stone, IAEA, INDC(NDS)-0833, 2021).", "The gradient at Ni is less sure than the known error says. In our repeats of gradients over 0.3 × 10²¹ V/m² that passed our other checks, our DFT code's and VASP's sizes differed by over a quarter at 17 of 48 sites of Ni and 12 of 44 of Ir, against 4% of all others."], "caution": "Some of these results are doubtful; see the notes after them.", "values": {"sites": {"La": {"Vzz_1e21_V_per_m2": 13.8, "asymmetry": 0.5, "isotope": "139La", "quadrupole_coupling_size_MHz": 68.9, "highest_NQR_line_MHz": 14.4}, "Ni": {"Vzz_1e21_V_per_m2": -2.11, "asymmetry": 0.12, "isotope": "61Ni", "quadrupole_coupling_size_MHz": 8.27, "highest_NQR_line_MHz": 4.15}, "Ge": {"Vzz_1e21_V_per_m2": 2.23, "asymmetry": 0.86, "isotope": "73Ge", "quadrupole_coupling_size_MHz": 10.6, "highest_NQR_line_MHz": 1.65}, "N": {"Vzz_1e21_V_per_m2": 3.93, "asymmetry": 0.27, "Vzz_axis": "towards a neighbouring Ni", "isotope": "14N", "quadrupole_coupling_size_MHz": 1.94, "highest_NQR_line_MHz": 1.59}}}, "structure": {"cell": {"a": 3.677, "b": 11.357, "c": 6.99}, "sites": [["La", "4c", 0, 0.4607, 0.25], ["Ni", "8f", 0, 0.1669, 0.0532], ["Ge", "4c", 0, 0.731, 0.25], ["N", "4a", 0, 0, 0]], "relaxed_in": "r²SCAN", "starting_structure": "a calculated one from the Alexandria database"}, "ground_state": {"method": "r²SCAN", "program": "our DFT code", "energy_above_hull_meV_per_atom": 45, "magnetic_order": "none"}, "notes_on_the_results": {"notes": ["By Löwdin's projections, N's p orbital along the axis of Vzz holds 1.34 electrons, and the two across it 1.43 each on average. These counts move charge from anions to cations, so they compare only between sites with like neighbours, and to about 0.03 electron. In our tests an imbalance of under 0.2 electron followed the gradient poorly.", "At La, Ni and Ge, a coarser mesh of k-points may change the gradient by up to a quarter, or by 0.04 × 10²¹ V/m² where it is small.", "Where the asymmetry is near 1, Vzz's sign and axis say little."]}, "run_times": {"this_property": ["Our DFT code, r²SCAN single point with electric field gradients, 2 runs (10 atoms): 16 s (1,344 k-points) and 29 s (2,688 k-points) on 16 vCPUs (AMD EPYC).", "Our DFT code, r²SCAN single point (10 atoms, 600 k-points): 47 s on 4 vCPUs (AMD EPYC).", "Together these used 15 vCPU-minutes."]}}